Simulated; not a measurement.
{"formula": "La12Fe6Sn", "space_group": "Im-3", "property": "Bader charges", "method": {"name": "r²SCAN, with Bader's analysis of the density", "program": "our DFT code", "known_error": "In our tests on over 100 crystals, our DFT code's and VASP's mean charges of an element differed by 0.01 e in the median, and by about 0.3 e at most, in perchlorates, where our DFT code's match a calculation with all the electrons."}, "notes": ["Sites are numbered by element in the order of the structure's list, and are given only where an element's atoms differ by 0.05 e or more.", "A range is over the atoms of one site, which the magnetic order or its distortion makes unlike.", "A Bader charge is not an oxidation state: in a salt it's usually smaller, and in an alloy it also counts how the atoms share the space.", "Our own script averages the atoms' charges, and gives any maximum of the density on a bond between two like atoms of a non-metal or metalloid to those atoms.", "Electrons between the atoms, as in an electride, count as an atom's unless the density has a maximum there.", "The values leave out spin–orbit coupling.", "The remaining notes are on the crystal's structure and ground state.", "r²SCAN puts the magnetic metals Cr, Fe and Co too low in energy beside many of their compounds, so one that has been made can seem unstable, most of all where that element is among its competing phases.", "A non-collinear magnetic order, of which none was calculated, may be lower.", "r²SCAN can give a metal moments that are too large, or that the real one lacks, and can choose the wrong order."], "caution": "The crystal's structure or ground state is in some doubt; see the notes after the results.", "structure": {"cell": {"a": 10.318}, "sites": [["La", "24g", 0, 0.1952, 0.3002], ["Fe", "12e", 0.1071, 0, 0.5], ["Sn", "2a", 0, 0, 0]], "relaxed_in": "r²SCAN", "starting_structure": "a guess, made by putting other elements into a known structure and scaling its cell"}, "values": {"mean_charges_e": {"La": 0.81, "Fe": -1.24, "Sn": -1.95}, "charges_of_unlike_sites_e": {"La": {"from": 0.78, "to": 0.84}}, "mean_basin_volumes_Å3": {"La": 29.2, "Fe": 24.5, "Sn": 47.6}, "electrons_outside_the_atoms_per_formula_unit": 0.38}, "ground_state": {"method": "r²SCAN", "program": "our DFT code", "energy_above_hull_meV_per_atom": 153, "magnetic_order": "antiferromagnetic"}, "notes_on_the_results": {"notes": ["The density has maxima away from the nuclei, whose 0.38 electrons per formula unit belong to no atom.", "The remaining notes are on the crystal's structure and ground state.", "In its magnetic order, a distortion strains the crystal by up to 0.9% and shifts atoms by up to 0.03 Å, which is averaged out in the structure that is given."]}, "run_times": {"this_property": ["Our DFT code, r²SCAN single point with Bader charges (38 atoms, 108 k-points, spin-polarised): 7.1 min on 16 vCPUs (AMD EPYC)."]}}